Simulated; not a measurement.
{"film": "amorphous In–Ga–Zn oxide (In:Ga:Zn = 5:1:3)", "defect": "an added water molecule", "series": "Water molecules in amorphous In–Ga–Zn oxide (In:Ga:Zn = 5:1:3), from site to site", "method": "Plane-wave PAW DFT in our DFT code, at the one k-point (¼, ¼, ¼) and at the film's own fixed lattice. r²SCAN found the structures, with the middle of a smooth cutoff at 330 eV in the searches and then at 540 eV. HSE06, DD-PBE0 and HISS are single points at those structures, at 510 eV. DD-PBE0 has 1/ε∞ = 0.255 of exact exchange, by the film's calculated ε∞, and HISS is a double range-separated hybrid. An even number of electrons was relaxed without spin, and then tested for a lower magnetic state in r²SCAN, but not in the hybrids. \"HSE06, relaxed\" is no single point, but has each structure converged again in HSE06. At each charge DFT relaxed starting structures about the site. Where a first round of those gave a form of the wanted sort, with an even number of electrons, a learned potential proposed more. The lowest form of that sort was taken, which needn't be the lowest in the cell. Where hops were searched, it then settled, step by step, into any lower minimum that it reaches with its charge kept, either over less than 0.2 eV or, if that minimum is no hop away, by a way no higher than its lowest hop. The film wasn't annealed about it. Only the neutral molecule was searched, whole or split into two hydroxyls. For those, each H in turn was also tried on every O within 6 Å of the chosen one, so they needn't be neighbours. The first starts lay within about 3.5 Å of the chosen O, and were followed wherever they relaxed to. No dispersion correction was added, which would lower a molecule's energy in the film. Its turning and rattling are treated as harmonic vibrations, which is crude in a wide void. A formation energy counts from the free molecule at rest. The edges are from a 2×2×2 mesh through Γ. Electrons that spread over more than a quarter of the atoms are the band's, and give no value. Atoms' charges and spins, lengths and harmonic wavenumbers are r²SCAN's, the last with all but the defect's own atoms held. A free energy adds the ideal gases, those atoms' modes and an O₂'s spin states, less the chosen O's three modes for each O of the film that those atoms include or replace, and no other change in the film's vibrations or edges. To see whether the glass itself had relaxed, each of r²SCAN's forms was undone and relaxed, which can miss a gain. A form one hop away wasn't, and may include one. It's the end of a hop that was recorded, and others may end lower. In, Ga and Zn count as bonded to O, F or N within 2.65, 2.35 and 2.5 Å, and to Cl within 0.35 more. Two anions are bonded within 2.1 Å, or 2.3 with Cl. A metal's count of O leaves out an added O₂. Its bond to O is broken or made if it passes that length by 0.15 Å on both sides. Coordinates are in Å from the middle of the defect's anions, or from the O that has most of a lone hole, as are a form's distances to the chosen site and to other forms. The film's change leaves out any atom that is added or taken out, with its bonds.", "film's_making": "The film is modelled by 6 cubic, periodic and stoichiometric cells of 168 atoms, with no surface and no hydrogen of their own. A learned potential cooled each from a melt, at 10 K/ps from 1,900 to 700 K, at no pressure. 2 more of this film's cells were dropped for beginning to crystallise. r²SCAN relaxed the cells to zero pressure, though a cube keeps a shear stress of about 1 GPa, and aged them: it put a vacancy (neutral, and +2) or a proton at each O, or a hydride beside each metal atom, relaxed, undid that and relaxed again, and kept any form that was over 0.04 eV lower with no O–O or metal–metal bond. A wider search can still find lower ones. A sputtered or ALD film isn't made so, and its structure may differ.", "known_errors": "At 30 sites of ten such defects in three compositions, r²SCAN's search was repeated with up to twice the starts and other random shakes. Of their 55 forms, 51 kept their energy within 0.05 eV. The other four differed by 0.3 to 0.5 eV (20 to 35% of r²SCAN's mean gap), two each way, so a search can miss a lower form. In cells four times as large, relaxed again in r²SCAN at the lower cutoff and with no new search, 55 formation energies moved by 0.13 eV, and 39 levels by 0.12 (root mean squares; both about 9% of that gap). Those of charged added O, of two holes and of two trapped electrons moved by up to 0.5. At the same structures, 16 r²SCAN levels differed in VASP by 0.04 eV, and 47 formation energies by 0.08 (root mean squares; 3 and 6% of that gap).", "lab_check": "No energy or level of this defect in an amorphous film was compared with a measurement, so those and their trends with composition are unchecked. In crystals, the enthalpies of making Zn(OH)₂, GaOOH and In(OH)₃ from their metals' oxides and water vapour were compared with measured ones, at 298 K and with r²SCAN's harmonic modes. HSE06's were 20% off (0.14 eV for each H₂O; a root mean square), within our bar of 0.2 eV, DD-PBE0's 19%, HISS's 18% and r²SCAN's 6%. HSE06's changes between metals were off by 97% of the measured changes (0.2 eV), which misses our bar of 50%, mostly as it binds GaOOH's water too weakly. The other hybrids' were about as far off, and r²SCAN's by 25%.", "cell": {"atoms": "In40 Ga8 Zn24 O96", "side_Å": 12.89, "film's_density_g/cm³": 6.31}, "site": "cell 6, site 152, an O that was chosen beside its cell's widest void", "cell's_gap_eV": {"r²SCAN": 1.07, "HSE06": 2.14, "DD-PBE0": 2.88, "HISS": 3.07, "HSE06, relaxed": 2.16}, "charges": [{"charge": "0", "starting_structures": "171", "it_is": "two hydroxyls", "its_anions": [{"atom": "O", "its_metals_(and_how_many_O_each_has)": "Zn at 2.03 Å (4 O), In at 2.22 Å (6 O), In at 2.31 Å (6 O)", "Bader_charge_e": -1.27}, {"atom": "O", "its_metals_(and_how_many_O_each_has)": "In at 2.13 Å (5 O), In at 2.16 Å (6 O), In at 2.43 Å (6 O)", "Bader_charge_e": -1.29}], "hydrogen": [{"nearest_O_Å": 0.973, "next_O_Å": 2.13, "between_those_O_Å": 3.0, "nearest_O's_metals": "Zn at 2.03 Å (4 O), In at 2.22 Å (6 O), In at 2.31 Å (6 O)", "other_H_Å": 7.819, "Bader_charge_e": 0.59}, {"nearest_O_Å": 0.999, "next_O_Å": 1.64, "between_those_O_Å": 2.61, "nearest_O's_metals": "In at 2.13 Å (5 O), In at 2.16 Å (6 O), In at 2.43 Å (6 O)", "other_H_Å": 7.819, "Bader_charge_e": 0.63}], "from_the_chosen_site_Å": 6.21, "film's_change": {"furthest_move": "O by 1.49 Å", "move_over_0.5_Å": "4 O and 1 In", "bonds_broken": "2 In–O and 4 Zn–O", "bonds_made": "4 In–O, 1 Ga–O and 1 Zn–O"}, "atoms_within_3.5_Å_xyz": "In 0.10 -0.51 1.36; O -1.46 0.18 0.07; Zn -0.52 0.54 -1.68; O 1.90 -0.08 0.55; O 0.64 -0.98 -1.81; O 0.25 2.19 -1.10; O -0.66 -2.41 0.84; O 0.20 1.72 2.15; In -1.55 2.12 0.96; In 2.57 -1.12 -1.17; In -2.50 -1.82 -0.04", "its_own_atoms'_wavenumbers_cm⁻¹": [3578, 3031, 1107, 1032, 853, 819, 505, 414, 411, 355, 290, 260], "formation_energy_eV": {"r²SCAN": -1.49, "HSE06": -1.29, "DD-PBE0": -1.32, "HISS": -1.64, "HSE06, relaxed": -1.27}, "to_add_for_a_free_energy_eV": {"against": "0.01 bar of H₂O", "100 °C": 0.88}, "lowest_form_of_the_other_sort": {"it_is": "a whole molecule", "its_anions": [{"atom": "O", "its_metals_(and_how_many_O_each_has)": "In at 2.19 Å (6 O), In at 2.52 Å (6 O)", "Bader_charge_e": -1.32}], "hydrogen": [{"nearest_O_Å": 1.008, "next_O_Å": 1.54, "between_those_O_Å": 2.48, "nearest_O's_metals": "In at 2.19 Å (6 O), In at 2.52 Å (6 O)", "other_H_Å": 1.697, "Bader_charge_e": 0.63}, {"nearest_O_Å": 1.053, "next_O_Å": 1.39, "between_those_O_Å": 2.42, "nearest_O's_metals": "In at 2.19 Å (6 O), In at 2.52 Å (6 O)", "other_H_Å": 1.697, "Bader_charge_e": 0.64}], "from_the_chosen_site_Å": 4.47, "film's_change": {"furthest_move": "O by 1.46 Å", "move_over_0.5_Å": "2 O and 2 Zn", "bonds_broken": "1 In–O and 2 Zn–O", "bonds_made": "1 In–O and 4 Zn–O"}, "its_own_atoms'_wavenumbers_cm⁻¹": [2844, 2046, 1593, 1182, 1008, 969, 467, 315, 204], "formation_energy_eV": {"r²SCAN": -0.14, "HSE06": 0.21, "DD-PBE0": 0.19, "HISS": 0.13, "HSE06, relaxed": 0.19}, "to_add_for_a_free_energy_eV": {"against": "0.01 bar of H₂O", "100 °C": 0.82}}}], "two_hydroxyls_over_the_whole_molecule_eV": {"r²SCAN": -1.35, "HSE06": -1.5, "DD-PBE0": -1.51, "HISS": -1.77, "HSE06, relaxed": -1.46}, "note_on_the_runs": "A run of rough relaxations has up to four, with the time of all and the steps of the longest.", "run_times": ["rough r²SCAN relaxations of a search, in our DFT code, 47 runs (168 to 171 atoms): 308 to 2,125 s each on 4 vCPUs (AMD EPYC, Intel Xeon).", "relaxations with a learned potential, and not DFT (171 atoms): 8 s on one shared H100.", "r²SCAN relaxation and single point, in our DFT code, 5 runs (168 to 171 atoms): 197 to 431 s each on 8 vCPUs (AMD EPYC, AMD EPYC 9755).", "single points in HSE06, DD-PBE0, HISS, with the search for lower states, in our DFT code, 2 runs (171 atoms): 55 to 56 s each on one H100.", "HSE06 relaxation and single point, in our DFT code, 2 runs (171 atoms): 27 to 31 s each on one H100.", "r²SCAN force constants by finite differences, in our DFT code, 3 runs (168 to 171 atoms): 363 to 1,068 s each on 8 vCPUs (AMD EPYC 9755).", "the molecule H₂O in each method, with its modes, in our DFT code (3 atoms): 270 s on 8 vCPUs (AMD EPYC).", "rough r²SCAN relaxations of a search, in our DFT code (168 atoms): 57 s on 8 vCPUs (AMD EPYC).", "single points in HSE06, DD-PBE0, HISS, with the search for lower states, in our DFT code (168 atoms): 61 s on one H200.", "HSE06 relaxation and single point, in our DFT code (168 atoms): 23 s on one H200.", "single points in r²SCAN, HSE06, DD-PBE0, HISS, with the search for lower states, in our DFT code (168 atoms): 125 s on one H200.", "single points in HSE06, with the search for lower states, in our DFT code (168 atoms): 42 s on one H200."]}